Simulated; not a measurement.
{"formula": "BaNi2Sb2", "space_group": "P2_1/m", "property": "electric field gradients and quadrupole couplings", "method": {"name": "r²SCAN", "program": "our DFT code", "known_error": "In our tests on 74 crystals, 83 quadrupole couplings of various elements lay typically 10% from the measured ones, and within 25% four times in five, though small ones can be far off."}, "notes": ["The gradients are for atoms at rest. Vzz is the tensor's principal value of largest size. A coupling is the size of eQVzz/h, for the isotope's tabulated quadrupole moment Q (Stone, IAEA, INDC(NDS)-0833, 2021). A site's number counts its element's sites in the structure's order.", "Spin–orbit coupling is left out, which can move the gradients at and beside Sb. In our tests it moved some heavy elements' by next to nothing, and Bi's in Bi₂Se₃ by over half."], "caution": "Some of these results are doubtful; see the notes after them.", "values": {"sites": {"Ba": {"Vzz_1e21_V_per_m2": 2.07, "asymmetry": 0.03, "isotope": "137Ba", "quadrupole_coupling_size_MHz": 11.8, "highest_NQR_line_MHz": 5.92}, "Ni1": {"Vzz_1e21_V_per_m2": -2.31, "asymmetry": 0.06, "isotope": "61Ni", "quadrupole_coupling_size_MHz": 9.05, "highest_NQR_line_MHz": 4.53}, "Ni2": {"Vzz_1e21_V_per_m2": 0.91, "asymmetry": 0.73, "isotope": "61Ni", "quadrupole_coupling_size_MHz": 3.57, "highest_NQR_line_MHz": 1.94}, "Sb1": {"Vzz_1e21_V_per_m2": 5.7, "asymmetry": 0.19, "Vzz_axis": "at 80° to its shortest bond (to Ni)", "isotope": "121Sb", "quadrupole_coupling_size_MHz": 74.8, "highest_NQR_line_MHz": 22.3}, "Sb2": {"Vzz_1e21_V_per_m2": -24.1, "asymmetry": 0.06, "Vzz_axis": "along c", "isotope": "121Sb", "quadrupole_coupling_size_MHz": 316, "highest_NQR_line_MHz": 94.8}}}, "structure": {"cell": {"a": 4.605, "b": 4.587, "c": 10.399, "beta": 90.68}, "sites": [["Ba", "2e", 0.2459, 0.25, 0.2434], ["Ni", "2e", 0.2519, 0.25, 0.6173], ["Ni", "2e", 0.7818, 0.25, 0.0006], ["Sb", "2e", 0.2657, 0.25, 0.8802], ["Sb", "2e", 0.7495, 0.25, 0.4996]], "relaxed_in": "r²SCAN", "starting_structure": "a calculated one from the Open Quantum Materials Database"}, "ground_state": {"method": "r²SCAN", "program": "our DFT code", "energy_above_hull_meV_per_atom": 40, "magnetic_order": "none"}, "notes_on_the_results": {"notes": ["By Löwdin's projections, Sb1's p orbital along the axis of Vzz holds 1.23 electrons, and the two across it 1.25 each on average; Sb2's p orbital along the axis of Vzz holds 1.32 electrons, and the two across it 1.08 each on average. These counts move charge from anions to cations, so they compare only between sites with like neighbours, and to about 0.03 electron. In our tests such counts followed large changes of a gradient, but not always those of about 10%.", "The gradient at Ni1 and Ni2 is less sure than the known error says. In our repeats of gradients over 0.3 × 10²¹ V/m² that passed our other checks, our DFT code's and VASP's sizes differed by over a quarter at 17 of 48 sites of Ni and 12 of 44 of Ir, against 4% of all others.", "At Ba, Ni1 and Ni2, a coarser mesh of k-points may change the gradient by up to a quarter, or by 0.04 × 10²¹ V/m² where it is small.", "The remaining notes are on the crystal's structure and ground state.", "The crystal lies 40 meV per atom above another structure of this formula, one built by analogy with a form of BaNi₂As₂, in space group C2/m."]}, "run_times": {"this_property": ["Our DFT code, r²SCAN single point with electric field gradients, 2 runs (10 atoms): 19 s (864 k-points) and 46 s (1,728 k-points) on 16 vCPUs (AMD EPYC).", "Our DFT code, r²SCAN single point (10 atoms, 432 k-points): 22 s on 16 vCPUs (AMD EPYC).", "Together these used 23 vCPU-minutes."]}}